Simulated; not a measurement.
{"formula": "Ba2MgRhO6", "space_group": "Fm-3m", "property": "magnetocrystalline anisotropy and orbital moments", "method": {"name": "r²SCAN with spin–orbit coupling, in the projected form, by second variation", "program": "dft", "known_error": "Our tests hardly cover such a crystal, and so don't give its error. r²SCAN has no unique form for spins that can tilt. On 60 random magnets with small cells, in the DFT code but with older PAW data and coarser k-meshes, the spin–orbit part in its multicollinear form, which we trust less, differed from the projected form's by a median of 21%, and had the other sign for 6. In the projected form, second variation came within 10% of self-consistent runs for 56 of the 58 of those that had both."}, "notes": ["These values belong to the calculated collinear order, which may well not be the real one, and another order would have others.", "With 4d and 5d ions we have set three insulators against measurements, whose sizes are uncertain by a factor of two or three. For SrRu₂O₆ and NaOsO₃ r²SCAN gave the measured easy axis, but a smaller size, by up to about five times, or fifteen with canting left out. For (NH₄)₂ReF₆, with rubidium standing in for its ammonium, it gave about twice the size that a powder's susceptibility suggests, and the other sign.", "The anisotropy is for 0 K, and includes the dipolar energy. We haven't tested the orbital moments against measurements.", "The remaining notes are on the crystal's structure and ground state.", "r²SCAN can choose the wrong magnetic order, or give one to a crystal that really has none."], "caution": "The crystal's structure or ground state is in some doubt; see the notes after the results.", "values": {"anisotropy_constant_MJ_per_m3": 0.5, "anisotropy_energy_meV_per_magnetic_atom": 0.41, "easy_axis": "c", "direction_is_clear_of_the_known_error": null, "orbital_moments_μB": {"spins along c": {"Rh": 0.011, "O": 0.006}, "spins along a": {"Rh": 0.012, "O": 0.006}}}, "structure": {"cell": {"a": 8.064}, "sites": [["Ba", "8c", 0.25, 0.25, 0.25], ["Mg", "4a", 0, 0, 0], ["Rh", "4b", 0.5, 0.5, 0.5], ["O", "24e", 0.2598, 0, 0]], "relaxed_in": "r²SCAN", "starting_structure": "a calculated one from the Alexandria database"}, "ground_state": {"method": "r²SCAN", "program": "dft", "energy_above_hull_meV_per_atom": 0, "magnetic_order": "antiferromagnetic"}, "notes_on_the_results": {"notes": ["In the calculated order, spins are opposed in 2/3 of the Rh–Rh pairs at 5.70 Å and in none at 8.06 Å. The real crystal's pattern can be another.", "These values may be far off, even in sign, since it is an insulator whose Rh has a d orbital of the minority spin that is 58% full.", "Spin–orbit coupling is added to the collinear state by second variation. In r²SCAN the spin moments within atomic spheres are Rh ±1.19, O ±0.19 μB. Without spin–orbit coupling, and on a rough k-mesh, the gap is about 0.3 eV.", "The easy axis comes out as c. Spins at right angles to it, along a, cost 0.41 meV per magnetic atom more, so K = 0.50 MJ/m³. The order has less symmetry than the crystal, and this is for the domain whose spins are reversed by the shortest step along [011] and kept by that along [110].", "In meV per magnetic atom, the energy along a less that along c is made of +0.42 from spin–orbit coupling in second variation and −0.01 from the dipolar fields between the atoms (without a sample's shape). Half the change in each element's spin–orbit energy is Ba +0.12, Mg +0.00, Rh +0.25, O +0.02. That splits what two elements cause together equally between them, and would add up to the first part if second order were exact.", "Orbital moments are means over a site's atoms, projected on orthogonalised (Löwdin) atomic orbitals, in second variation, and positive where parallel to the atom's spin.", "The dipolar part is summed over the spin density of the run without spin–orbit coupling. It leaves out each atom's field on itself, taking an atom to be all the points that lie nearest to it.", "In its projected form, r²SCAN sees the spin density only along the direction that is being tested, so a tilt of the spins away from that direction has no exchange field.", "The finest k-mesh has 512 points, with a smearing of 0.05 eV. The directions are compared by their free energies at that smearing. The PAW data and the cutoff, of 594 eV, are the defaults of the DFT code.", "The remaining notes are on the crystal's structure and ground state.", "Without a U, the gap in r²SCAN of a compound with moments on an open d shell can be several times too narrow.", "The ground state leaves out spin–orbit coupling, which is strong on Rh, and can change or remove the moments, and with them the order and any gap."]}, "run_times": {"this_property": ["r²SCAN single point (20 atoms, 64 k-points, spin-polarised): 16 s on 4 vCPUs (Intel Xeon).", "NumPy and SciPy, dipolar sum over the spin density: 10 s on 4 vCPUs (Intel Xeon).", "r²SCAN single point with force-theorem magnetic anisotropy, continued from the converged state, 2 runs (20 atoms, 64 k-points, spin-polarised): 67 s and 2.7 min (512-point k-mesh for the non-self-consistent bands) on 4 vCPUs (Intel Xeon).", "Together these used 17 vCPU-minutes."]}}